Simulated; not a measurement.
{"formula": "Sc2Se3", "space_group": "C2/c", "property": "surface energy and band edges", "of": {"face": "(1 3 1)", "termination": "Sc2Se3, with Sc2Se3 at 2.71 Å beneath it as cut"}, "method": {"name": "r²SCAN on a slab, with HSE06 for the band edges that are marked so", "program": "dft", "known_error": "In our tests on ten faces, ionisation energies were on average 0.4 eV off in HSE06 and 0.8 in r²SCAN, and up to 1.1 and 1.7 too low (MgO), and seven faces' affinities 0.3 and 0.4 eV off on average, and up to 0.9 and 1.2; the surface energy is untested."}, "notes": ["The cut breaks 9.0 Sc–Se (2.68 to 2.74 Å) bonds per nm², for the two new faces together.", "The slab is bare and stoichiometric. A learned potential (PET-OMat) chose its cut and starting positions, from which r²SCAN relaxed it, with its middle held. A reconstruction may have been missed."], "caution": "The crystal's structure or ground state is in some doubt; see the notes after the results.", "values": {"surface_energy_J_per_m2": 0.46, "ionisation_energy_eV": 5.38, "electron_affinity_eV": 4.45, "ionisation_energy_hse06_eV": 5.59, "electron_affinity_hse06_eV": 4.21, "gap_at_face_eV": 0.93, "tensile_surface_stress_averaged_over_directions_N_per_m": 1.0, "outer_atoms_move_out_from_slab_middle_A": {"Se": {"least": -0.01, "greatest": 0.43}, "Sc": -0.14}}, "structure": {"cell": {"a": 6.744, "b": 11.489, "c": 6.634, "beta": 109.78}, "sites": [["Sc", "4e", 0, 0.2464, 0.25], ["Sc", "4e", 0, 0.5876, 0.25], ["Se", "4c", 0.25, 0.25, 0], ["Se", "8f", 0.2371, 0.4135, 0.5006]], "relaxed_in": "r²SCAN", "starting_structure": "a calculated one from the Alexandria database", "slab": {"atoms": 60, "thickness_A": 16.3, "surface_cell": {"a": 8.56, "b": 10.94, "gamma": 72.1}}}, "ground_state": {"method": "r²SCAN", "program": "dft", "energy_above_hull_meV_per_atom": 35, "magnetic_order": "none"}, "notes_on_the_results": {"notes": ["The remaining notes are on the crystal's structure and ground state.", "The crystal lies 35 meV per atom above another structure of this formula, one from the Materials Project in space group Fddd.", "At its size, the gap in r²SCAN is typically 20 to 40% too narrow, by our tests, and can be under half the real one."]}, "run_times": {"this_property": ["The learned potential PET-OMat, first guess at the structure, which DFT may not use (10 atoms): 8 s on 4 vCPUs (Intel Xeon).", "The learned potential PET-OMat, screening and relaxations of candidate slabs, 3 runs (at most 128 atoms): from 45 s (1 face) to 5.7 min (17 faces) on 16 vCPUs, summing to 7.2 min.", "r²SCAN relaxation in a fixed cell, 6 runs (cell with vacuum): from 18 s (40 atoms, 6 k-points, 4 steps) to 54 s (60 atoms, 9 k-points, 5 steps) on 16 vCPUs, summing to 3.6 min.", "r²SCAN single point, 9 runs: from 8 s (40 atoms, 4 k-points, cell with vacuum) to 36 s (60 atoms, 12 k-points, cell with vacuum) on 16 vCPUs, summing to 2.7 min.", "r²SCAN single point, 3 runs: from 32 s (10 atoms, 150 k-points) to 77 s (30 atoms, 9 k-points, cell with vacuum) on 4 vCPUs (Intel Xeon), summing to 2.6 min.", "r²SCAN single point with band energies, 3 runs (cell with vacuum): from 54 s (40 atoms, 25 k-points, bands at 20 k-points) to 78 s (60 atoms, 12 k-points, bands at 17 k-points) on 16 vCPUs, summing to 3.1 min.", "r²SCAN single point with band energies, 2 runs (10 atoms, bands at 1 k-point): 8 s (4×4×4 k-mesh) and 10 s (100 k-points) on 4 vCPUs (Intel Xeon).", "HSE06 single point with band energies (10 atoms, 4×4×4 k-mesh, bands at 2 k-points): 37 s on 16 vCPUs (AMD EPYC).", "HSE06 single point, 3 runs (cell with vacuum): from 47 s (30 atoms, 9 k-points) to 83 s (40 atoms, 6 k-points) on 16 vCPUs (AMD EPYC), summing to 3.4 min.", "Together these used 5.7 vCPU-hours.", "These runs were for 3 cuts of its faces together."]}}